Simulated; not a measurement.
{"formula": "NaAl11O17", "space_group": "P6_3/mmc", "property": "the elastic constants, and the bulk, shear and Young's moduli", "method": {"name": "small strains, starting from the crystal as relaxed in LDA", "program": "our DFT code", "run_in": "LDA", "as_run": ["Our DFT code strained the relaxed crystal, in LDA."], "in_general": "The cell is strained slightly along each independent direction, its atoms are relaxed, and the elastic constants are read from the stresses, in the ground state's own method and magnetic order. The moduli are Hill's means for a dense polycrystal at 0 K. They say how a perfect crystal gives at first, and nothing of when it yields or breaks. Our DFT code, VASP or ABINIT gives the forces and stresses, and our own scripts fit the constants to them. Outside our DFT code they also relax the atoms, and they correct VASP's stress for its cutoff.", "caveats": ["Real β-alumina has extra Na and O, disordered in its conducting planes. This is the ideal NaAl₁₁O₁₇."]}, "notes": ["Our DFT code strained the relaxed crystal, in LDA."], "caution": "Some of these results are doubtful; see the notes after them.", "values": {"bulk_modulus_in_GPa": null, "shear_modulus_in_GPa": null, "Young's_modulus_in_GPa": null}, "structure": {"cell": {"a": 5.559, "c": 22.407}, "sites": [["Na", "2c", "1/3", "2/3", 0.25], ["Al", "2a", 0, 0, 0], ["Al", "4f", "1/3", "2/3", 0.525], ["Al", "4f", "1/3", "2/3", 0.6753], ["Al", "12k", 0.1674, 0.3348, 0.1067], ["O", "2d", "1/3", "2/3", 0.75], ["O", "4e", 0, 0, 0.1416], ["O", "4f", "1/3", "2/3", 0.0553], ["O", "12k", 0.1569, 0.3138, 0.5499], ["O", "12k", 0.4966, 0.9932, 0.1459]], "relaxed_in": "LDA", "starting_structure": "a calculated one from the Materials Project"}, "notes_on_the_results": {"notes": ["Stiffness: a strain of about 1% moves atoms by up to 0.55 Å, too far for the stresses to be taken as linear in it, so there are no reliable elastic constants. The crystal is very soft along that motion, or unstable. Atoms of the site Na move furthest, one of them roughly along [1−10], under the strain ε₁ = +0.2%, ε₂ = +0.8%, ε₄ = +0.8%, ε₅ = −1.3%, ε₆ = +0.9% (x along a and y in the plane of a and b).", "A linear fit to the stresses all the same gives, in GPa, C₁₁ = 337, C₁₂ = 127, C₁₃ = 73.4, C₃₃ = 269, C₄₄ = 37.8 (atoms relaxed under strains of about 1%, x along a and y in the plane of a and b). Hill's mean of those gives a bulk modulus of 163 GPa and a shear modulus of 71.2 GPa. These numbers may be far off, and don't count as results."]}, "run_times": {"this_calculation": ["Our DFT code, LDA relaxation in a fixed cell for the elastic constants, 4 runs (58 atoms, 54 k-points): from 22 s (4 steps) to 78 s (7 steps) on 16 vCPUs, summing to 3.0 min."]}}